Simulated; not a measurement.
{"formula": "Mg5MnSb4", "space_group": "P3m1", "property": "dielectric response", "method": {"name": "r²SCAN+rVV10 finite displacements for the vibrations and the Born charges, by forces and Berry phases, and PBEsol+U (U = 3.9 eV on Mn) perturbation theory for the electronic permittivity, at 0 K, in its magnetic order and averaged over that order's domains", "program": "dft", "known_error": "In our tests on magnetic insulators, nearly all with a U, PBEsol's electronic permittivity on its own structures was typically 17% above the measured one (17 crystals, whose mean errors ran from 5 to 40%), and in CrN, where it stood in as it does here, both permittivities were about 35% above those of one measured film."}, "notes": ["The indices and the reflectance, at normal incidence, hold well below the gap and above the vibrations, and the polarisability is by Clausius and Mossotti's relation. A single permittivity is a mean over directions, and the single index and the reflectance follow from the mean electronic permittivity. The principal indices are listed lowest first, and the birefringence is their spread.", "Tensors have x along a and y in the plane of a and b, and a Born tensor is that of the atom at its site's listed position, with a row for each direction of the field. An element's sites are numbered in the structure's order.", "The listed frequencies are harmonic, at Γ and transverse, with each degenerate set given once. Stability away from Γ wasn't calculated.", "The static permittivity is for a cell that keeps its shape, so it leaves out any part from a piezoelectric strain.", "The values leave out spin–orbit coupling.", "The remaining notes are on the crystal's structure and ground state.", "A non-collinear magnetic order, of which none was calculated, may be lower.", "Without a U, the gap in r²SCAN+rVV10 of a compound with moments on an open d shell can be several times too narrow.", "With spin–orbit coupling a gap in r²SCAN+rVV10 is usually too narrow, so it needn't be nearer the real one than the gap without.", "r²SCAN+rVV10 can choose the wrong magnetic order, or give one to a crystal that really has none."], "caution": "Some of these results are doubtful; see the notes after them.", "values": {"static_permittivity": 27.1, "electronic_permittivity": 14.7, "ionic_permittivity": 12.4, "refractive_index": 3.83, "principal_refractive_indices": [3.74, 3.74, 4.001], "birefringence": 0.261, "reflectance_below_the_gap": 0.343, "electronic_polarisability_Å3_per_formula_unit": 49.8, "static_permittivity_tensor": [[26.1, 0, 0], [0, 26.1, 0], [0, 0, 29.0]], "electronic_permittivity_tensor": [[14.0, 0, 0], [0, 14.0, 0], [0, 0, 16.0]], "born_charges_e": [{"site": "Mg1", "mean": 1.79, "tensor": [[1.76, 0, 0], [0, 1.76, 0], [0, 0, 1.83]]}, {"site": "Mg2", "mean": 1.68, "tensor": [[1.76, 0, 0], [0, 1.76, 0], [0, 0, 1.52]]}, {"site": "Mg3", "mean": 3.03, "tensor": [[2.98, 0, 0], [0, 2.98, 0], [0, 0, 3.12]]}, {"site": "Mg4", "mean": 3.05, "tensor": [[2.98, 0, 0], [0, 2.98, 0], [0, 0, 3.17]]}, {"site": "Mg5", "mean": 1.78, "tensor": [[1.76, 0, 0], [0, 1.76, 0], [0, 0, 1.81]]}, {"site": "Mn", "mean": 1.66, "tensor": [[1.76, 0, 0], [0, 1.76, 0], [0, 0, 1.45]]}, {"site": "Sb1", "mean": -3.21, "tensor": [[-3.37, 0, 0], [0, -3.37, 0], [0, 0, -2.89]]}, {"site": "Sb2", "mean": -3.3, "tensor": [[-3.25, 0, 0], [0, -3.25, 0], [0, 0, -3.4]]}, {"site": "Sb3", "mean": -3.29, "tensor": [[-3.26, 0, 0], [0, -3.26, 0], [0, 0, -3.35]]}, {"site": "Sb4", "mean": -3.17, "tensor": [[-3.12, 0, 0], [0, -3.12, 0], [0, 0, -3.28]]}], "infrared_active_frequencies_cm-1": [38, 55, 77, 84, 102, 123, 128, 139, 145, 167, 169, 206, 233, 235, 245, 253, 256, 258], "permittivity_that_each_adds": [0.0, 0.02, 0.01, 0.0, 0.04, 0.0, 5.57, 0.15, 3.1, 1.08, 1.16, 0.0, 0.0, 0.9, 0.36, 0.02, 0.0, 0.02], "other_optical_frequencies_cm-1": [], "highest_polar_longitudinal_frequency_cm-1": 261}, "structure": {"cell": {"a": 4.518, "c": 14.376}, "sites": [["Mg", "1a", 0, 0, 0], ["Mg", "1a", 0, 0, 0.4973], ["Mg", "1b", "1/3", "2/3", 0.1856], ["Mg", "1b", "1/3", "2/3", 0.6814], ["Mg", "1c", "2/3", "1/3", 0.8667], ["Mn", "1c", "2/3", "1/3", 0.3681], ["Sb", "1a", 0, 0, 0.2998], ["Sb", "1a", 0, 0, 0.796], ["Sb", "1c", "2/3", "1/3", 0.0708], ["Sb", "1c", "2/3", "1/3", 0.5664]], "relaxed_in": "r²SCAN+rVV10", "starting_structure": "a calculated one from the Alexandria database"}, "ground_state": {"method": "r²SCAN+rVV10", "program": "dft", "energy_above_hull_meV_per_atom": 27, "magnetic_order": "antiferromagnetic"}, "notes_on_the_results": {"notes": ["Those differ slightly, which adds to the error of any difference between the runs, and can by itself fail a check.", "Perturbation theory here doesn't take r²SCAN with spin, so the electronic permittivity is PBEsol+U's, on the same structure. HSE06 gave no electronic permittivity. The response to a field didn't converge with the k-points of our usual mesh, and no finer one was run. So PBEsol stood in for HSE06, with a U of 3.9 eV on Mn. In our tests PBEsol+U's value was 8 to 34% above HSE06's in seven magnets, and 81% in one with a narrow gap, so it doesn't compare well with another crystal's in HSE06.", "Of the 12.4 that the ions add to the mean permittivity, 5.57 comes from the vibration at 128 cm⁻¹ (kinetic energy 92% Mg), 3.10 from that at 145 cm⁻¹ (38% Mn, 37% Mg and 25% Sb) and 1.16 from that at 169 cm⁻¹ (53% Mg, 36% Mn and 11% Sb). The polar vibrations' mean frequency, weighted by what each adds and taken over inverse squares, is 144 cm⁻¹.", "The lowest optical vibration's kinetic energy is 80% Sb and 11% Mg, and the highest one's 91% Mg.", "With so narrow a gap the electronic permittivity can be far off.", "For comparison, the crystal was relaxed again and calculated wholly in PBEsol, with a U of 3.9 eV on Mn, without dispersion forces. Its volume there is 0.2% larger. Its gap on the k-mesh is then 0.36 eV. That gives a mean electronic permittivity of 14.93 and a static one of 27.9, with the lowest vibration at 38 cm⁻¹. That relaxation, and any run in PBEsol with phonons or Berry phases, count in this record's times, but not in its values.", "The remaining notes are on the crystal's structure and ground state.", "In its magnetic order, a distortion shifts atoms by up to 0.02 Å, which is averaged out in the structure that is given."]}, "run_times": {"this_property": ["r²SCAN+rVV10 finite-difference Γ-point phonons with their ground state (20 atoms, 48 k-points, spin-polarised): 17 min on 16 vCPUs (Intel Xeon).", "r²SCAN+rVV10 single point with Berry-phase polarisation, 41 runs (20 atoms, 320 k-points, spin-polarised): 61 s to 7.6 min each on 16 vCPUs, summing to 2.1 h.", "HSE06 single point (20 atoms, 15 k-points, spin-polarised): 82 s on 16 vCPUs (Intel Xeon).", "HSE06 DFPT permittivity and Born charges with their ground state (20 atoms, 15 k-points, spin-polarised): 43 min on 32 vCPUs (Intel Xeon).", "PBEsol+U single point, 6 runs (20 atoms, spin-polarised): from 22 s (15 k-points, light settings) to 40 s (25 k-points) on 4 vCPUs (Intel Xeon), summing to 2.9 min.", "PBEsol+U single point, 3 runs (20 atoms, spin-polarised): from 18 s to 54 s (both of those: 80 k-points) on 16 vCPUs (Intel Xeon), summing to 2.1 min.", "PBEsol+U search for the lowest filling of the orbitals, 3 runs (20 atoms, 10 k-points, spin-polarised, light settings): 30 to 36 s each on 4 vCPUs (Intel Xeon), summing to 97 s.", "PBEsol+U single point with band energies, 8 runs (20 atoms, 80 k-points, spin-polarised): from 12 s (bands at 10 k-points) to 81 s (bands at 86 k-points) on 16 vCPUs, summing to 5.4 min.", "PBEsol+U DFPT permittivity and Born charges with their ground state (20 atoms, 80 k-points, spin-polarised): 27 min on 32 vCPUs (Intel Xeon).", "PBEsol+U DFPT permittivity and Born charges with their ground state (20 atoms, 360 k-points, further k-points of its own for the field's response, spin-polarised): 35 min on 16 vCPUs (Intel Xeon).", "PBEsol+U relaxation (20 atoms, 49 k-points, spin-polarised, 4 steps): 34 s on 16 vCPUs (Intel Xeon).", "PBEsol+U DFPT Γ-point phonons, permittivity and Born charges with their ground state (20 atoms, 80 k-points, further k-points of its own for the field's response, spin-polarised): 6.2 min on 16 vCPUs (AMD EPYC).", "Together these used 90 vCPU-hours."]}}